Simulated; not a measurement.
{"formula": "NaCoCrF6", "space_group": "P-31c", "property": "effective masses", "method": {"name": "r²SCAN+U without spin–orbit coupling or phonons, as the bare bands' conductivity masses, averaged over each edge's carriers at 300 K", "program": "The DFT code and BoltzTraP2 26.3.1"}, "notes": ["A carrier's mass is the harmonic mean over directions.", "The distance to the next band is the least at one k-point, among the states within 0.1 eV of the edge.", "A density-of-states mass is that of one band with both spins which would hold as many carriers.", "The moments are held in their order, which a real crystal may have lost at 300 K. Another order, even of nearly the same energy, can halve or double a heavy mass.", "Values are capped at 50 mₑ. A heavier mass is only rough, and the interpolation's noise can make it far too light.", "These masses can depend strongly on the U, and with the same U two codes differed by a quarter in one of our tests. Real carriers in such a crystal may hop as small polarons, which are left out.", "Coordinates of k are in the reciprocal axes of the conventional cell.", "The remaining notes are on the crystal's structure and ground state.", "In our tests on five chlorides and bromides, the gap in r²SCAN with a U was up to 1.5 eV too narrow. We have tested no fluoride, whose gap may be several eV too narrow.", "r²SCAN+U can choose the wrong magnetic order, or give one to a crystal that really has none."], "caution": "Some of these results are doubtful; see the notes after them.", "structure": {"cell": {"a": 5.24, "c": 9.544}, "sites": [["Na", "2b", 0, 0, 0], ["Co", "2c", "1/3", "2/3", 0.25], ["Cr", "2d", "2/3", "1/3", 0.25], ["F", "12i", 0.0188, 0.3663, 0.6411]], "relaxed_in": "r²SCAN+U (U = 2.3 eV on Co and 1 eV on Cr)", "starting_structure": "a calculated one from the Alexandria database"}, "values": {"electron_mass_mₑ": "over 50", "electron_masses_by_direction_mₑ": {"in the ab plane": 45, "along c": "over 50"}, "electron_density_of_states_mass_mₑ": 38, "effective_density_of_conduction_states_at_300_K_per_cm3": 5.9e+21, "conduction_bottom_at": "near k = (0.43, 0.14, 0.25)", "distance_to_the_next_conduction_band_of_its_spin_eV": 0.0, "distance_to_the_conduction_bottom_of_the_other_spin_eV": 0.01, "hole_mass_mₑ": "over 50", "hole_masses_by_direction_mₑ": {"in the ab plane": "over 50", "along c": "over 50"}, "hole_density_of_states_mass_mₑ": 39, "effective_density_of_valence_states_at_300_K_per_cm3": 6.2e+21, "valence_top_at": "M", "distance_to_the_next_valence_band_of_its_spin_eV": 0.0, "distance_to_the_valence_top_of_the_other_spin_eV": 0.1}, "ground_state": {"method": "r²SCAN+U", "program": "dft", "energy_above_hull_meV_per_atom": 7, "magnetic_order": "ferromagnetic", "kind_of_order_is_decided_in_this_method": false}, "notes_on_the_results": {"notes": ["Electrons, whose edge lies at a point near k = (0.43, 0.14, 0.25): 44.7 mₑ in the ab plane and 110 along c, with a harmonic mean of 56. Their density-of-states mass, that of one band with both spins which would hold as many carriers as all their valleys do, is 38.0 mₑ. At the edge's own wavevector, the next band of its spin lies 0.05 eV higher. Among the states within 0.1 eV of the edge, that vertical distance falls to zero. The other spin's edge lies about 0.01 eV higher.", "Holes, whose edge lies at M: 91 mₑ in the ab plane and 2200 along c, with a harmonic mean of 130. Their density-of-states mass, that of one band with both spins which would hold as many carriers as all their valleys do, is 39.2 mₑ. At the edge's own wavevector, the next band of its spin lies 0.01 eV lower. Among the states within 0.1 eV of the edge, that vertical distance falls to zero. The other spin's edge lies about 0.10 eV lower.", "The remaining notes are on the crystal's structure and ground state.", "The magnetic order is undecided, since the lowest states are too close to rank with confidence."], "on_the_method": {"known_error": "We have no test on magnets or on bands as narrow as its electrons' and holes', whose masses depend strongly on the functional and the U, and whose real carriers often hop as small polarons."}}, "run_times": {"this_property": ["r²SCAN+U single point with band energies, 5 runs (18 atoms, 196 k-points, spin-polarised): from 6 s (bands at 1 k-point) to 91 s (bands at 320 k-points) on 16 vCPUs, summing to 2.6 min.", "BoltzTraP2, band interpolation and Boltzmann transport (18 atoms, 16 bands, 40 irreducible k-points): 9 s on 4 vCPUs (AMD EPYC).", "Together these used 43 vCPU-minutes."]}}